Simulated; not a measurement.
{"formula": "ScPaI6", "space_group": "C2/m", "property": "refractive index and optical absorption", "method": {"name": "r²SCAN+rVV10 by independent particles, moved to HSE06's gap, without excitons, local fields, phonons or spin–orbit coupling", "program": "dft", "known_error": "We have no test on magnets, and in our tests on 54 other crystals with direct gaps over 1.2 eV, it missed the refractive index measured below the gap by 3% on average."}, "notes": ["Spin–orbit coupling, which is left out, splits a partly filled f shell, and may change the gap and this spectrum markedly.", "The onsets share the error of HSE06's gap. We have no test on such magnets, and in our tests on four magnetic dioxides of actinides HSE06 missed the measured gap by 0.3 eV on average.", "The remaining notes are on the crystal's structure and ground state.", "Few compounds of Pa have been made, so a missing competing phase is likelier than usual.", "A partly filled 5f shell has several states in r²SCAN, and a calculation can end in one that is up to 0.1 eV per atom above the lowest, with another gap and another ranking of the magnetic orders.", "r²SCAN puts the filled 5f levels of protactinium too high and the empty ones too low, so the real gap may be much wider than r²SCAN's, as it was by 1.5 to 2 eV in our tests of three dioxides.", "r²SCAN+rVV10 can choose the wrong magnetic order, or give one to a crystal that really has none."], "caution": "Some of these results are doubtful; see the notes after them.", "structure": {"cell": {"a": 7.313, "b": 12.921, "c": 7.308, "beta": 110.32}, "sites": [["Sc", "2a", 0, 0, 0], ["Pa", "2d", 0, 0.5, 0.5], ["I", "4i", 0.2471, 0, 0.7565], ["I", "8j", 0.2356, 0.1656, 0.2397]], "relaxed_in": "r²SCAN+rVV10", "starting_structure": "a calculated one from the Alexandria database"}, "values": {"refractive_index_at_long_wavelengths": 2.66, "electronic_permittivity": 7.05, "refractive_index_at_589_nm": 2.02, "refractive_index_at_589_nm_by_polarisation": {"at 55° from a": 1.08, "at 35° from c": 2.33, "along b": 2.39}, "birefringence_at_long_wavelengths": 1.219, "birefringence_at_589_nm": 1.309, "abbe_number": null, "onset_of_direct_absorption_at_1_per_μm_eV": 1.09, "onset_above_band_gap_eV": 0.12, "onset_of_direct_absorption_at_10_per_μm_eV": 1.09, "direct_absorption_at_589_nm_per_μm": 1.9, "efficiency_of_an_ideal_solar_cell_0.5_μm_thick_by_direct_absorption_percent": 26.3}, "ground_state": {"method": "r²SCAN+rVV10", "program": "dft", "energy_above_hull_meV_per_atom": 71, "magnetic_order": "antiferromagnetic", "kind_of_order_is_decided_in_this_method": false}, "notes_on_the_results": {"notes": ["Every transition is moved up by 0.65 eV, which makes the least direct gap 1.09 eV, as in HSE06. The band gap in HSE06 is 0.97 eV, and without phonons nothing is absorbed between the two.", "The transition across r²SCAN+rVV10's least direct gap is weak: its Kane energy 2|p|²/m is 0.41 eV, as a mean over polarisations. No transition at that point up to 3.0 eV higher has a mean Kane energy of 1 eV. But absorption is strong just above that gap, so the transition across the least direct gap doesn't describe the edge.", "Some polarisation reaches 1 per μm at 1.09 eV, and at 1.61 eV all of them do, a spread of 0.53 eV. The first polarisation lies at 55° from a and the last along b, 90° apart.", "Up to 8 eV, the mean ε₂, smoothed by 0.1 eV, has peaks of 12 at 1.2 eV, 0.95 at 2.5 eV and 5.5 at 4.4 eV.", "Light of 589 nm lies above the direct gap, so the index there is the real part of a complex one, which we haven't tested and which can change fast with the wavelength. The mean index rises by 0.1262 from 656 to 486 nm, for an Abbe number of 8.2, which doesn't count, since the crystal absorbs at or near those wavelengths.", "Sunlight (AM1.5G) offers 49.8 mA/cm² above the band gap of 0.97 eV, of which a film 500 nm thick on a mirror, with no reflection at its front, absorbs 42.1 by direct transitions. With only the radiative loss of a perfect absorber with that gap, a film's efficiency would be 26.3%. That is as uncertain as the absorption near the edge.", "The shift exceeds the gap that it corrects, so the strength of the absorption near the edge is uncertain. Where that absorption is strong, the index is uncertain too, even at long wavelengths. In a magnet one shift for all transitions is crude, and those within an ion's own shell, which colour many such crystals, are missing. Local fields would lower the index and the absorption most for light polarised perpendicular to its layers. In our tests on four layered semiconductors, that index less the one within the layers was 0.2 to 0.6 too high, so a large birefringence may be half the real one, and a small one many times too small or of the wrong sign. With Pa, spin–orbit coupling could lower the edge by anything from almost nothing to about 1.2 eV, and no value from this spectrum is corrected for that. If p, d or f levels of Pa and I form a band edge, spin–orbit coupling mixes them, which can brighten a weak or forbidden transition, though not one that parity forbids, and can shrink the spread between polarisations. r²SCAN+rVV10 misplaces the f levels of Pa, so the transitions from or to them are unreliable.", "The remaining notes are on the crystal's structure and ground state.", "The ground state's moments on protactinium are the spins alone, without the orbital moments that spin–orbit coupling brings. The real moments on protactinium, and their order, may be quite different, or they may vanish.", "The magnetic order is undecided, since the lowest states are too close to rank with confidence.", "The gap depends on the order: in r²SCAN+rVV10 and on the same k-points, another state, with a net moment of 2.0 μB per formula unit, has a gap that is 0.09 eV narrower."]}, "run_times": {"this_property": ["HSE06 single point with band energies (16 atoms, 12 k-points, bands at 8 k-points, spin-polarised): 11 min on 32 vCPUs (Intel Xeon).", "PBEsol+U single point, 3 runs (16 atoms, 4 k-points, spin-polarised): 27 s to 4.7 min each on 4 vCPUs (Intel Xeon), summing to 6.3 min.", "PBEsol+U search for the lowest filling of the orbitals (16 atoms, 4 k-points, spin-polarised, light settings): 4.7 min on 4 vCPUs (Intel Xeon).", "HSE06 single point with band energies, with its SCF unconverged, 2 runs (16 atoms, 12 k-points, bands at 8 k-points, spin-polarised): 2.7 to 5.2 min each on 32 vCPUs (Intel Xeon).", "r²SCAN+rVV10 single point with independent-particle optics, 2 runs (16 atoms, 60 k-points, spin-polarised): 76 s (1 k-point for the optics, 57 empty bands) and 66 min (142 empty bands, k·p interpolation between the k-points) on 16 vCPUs (Intel Xeon).", "Together these used 29 vCPU-hours."]}}